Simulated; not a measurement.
{"formula": "Ni3In2Sn", "space_group": "P6/mmm", "property": "electric field gradients and quadrupole couplings", "method": {"name": "r²SCAN", "program": "our DFT code", "known_error": "In our tests on 74 crystals, 83 quadrupole couplings of various elements lay typically 10% from the measured ones, and within 25% four times in five, though small ones can be far off."}, "notes": ["The gradients are for atoms at rest. Vzz is the tensor's principal value of largest size. A coupling is the size of eQVzz/h, for the isotope's tabulated quadrupole moment Q (Stone, IAEA, INDC(NDS)-0833, 2021).", "Spin–orbit coupling is left out, which can move the gradients at and beside In and Sn. In our tests it moved some heavy elements' by next to nothing, and Bi's in Bi₂Se₃ by over half.", "The gradient at Ni is less sure than the known error says. In our repeats of gradients over 0.3 × 10²¹ V/m² that passed our other checks, our DFT code's and VASP's sizes differed by over a quarter at 17 of 48 sites of Ni and 12 of 44 of Ir, against 4% of all others."], "caution": "Some of these results are doubtful; see the notes after them.", "structure": {"cell": {"a": 5.173, "c": 4.394}, "sites": [["Ni", "3f", 0.5, 0, 0], ["In", "2d", "1/3", "2/3", 0.5], ["Sn", "1a", 0, 0, 0]], "relaxed_in": "r²SCAN", "starting_structure": "a calculated one, made by putting other elements into a structure from the Materials Project or the Crystallography Open Database and relaxing it with the learned potential PET-OMat"}, "values": {"sites": {"Ni": {"Vzz_1e21_V_per_m2": -3.88, "asymmetry": 0.07, "isotope": "61Ni", "quadrupole_coupling_size_MHz": 15.2, "highest_NQR_line_MHz": 7.6}, "In": {"Vzz_1e21_V_per_m2": -16.7, "asymmetry": 0.0, "Vzz_axis": "along c", "isotope": "115In", "quadrupole_coupling_size_MHz": 311, "highest_NQR_line_MHz": 51.8}, "Sn": {"Vzz_1e21_V_per_m2": 40.7, "asymmetry": 0.0}}}, "ground_state": {"method": "r²SCAN", "program": "our DFT code", "energy_above_hull_meV_per_atom": 21, "magnetic_order": "none"}, "notes_on_the_results": {"notes": ["By Löwdin's projections, In's p orbital along the axis of Vzz holds 0.94 electrons, and the two across it 0.70 each on average. These counts move charge from anions to cations, so they compare only between sites with like neighbours, and to about 0.03 electron. In our tests such counts followed large changes of a gradient, but not always those of about 10%.", "At Ni and Sn, a coarser mesh of k-points may change the gradient by up to a quarter, or by 0.04 × 10²¹ V/m² where it is small.", "The remaining notes are on the crystal's structure and ground state.", "Another structure of this formula, one from our own calculations in space group Pmma, lies 21 meV per atom below the crystal."]}, "run_times": {"this_property": ["Our DFT code, r²SCAN single point with electric field gradients, 2 runs (6 atoms): 19 s (2,160 k-points) and 31 s (4,864 k-points) on 4 vCPUs (AMD EPYC).", "Our DFT code, r²SCAN single point (6 atoms, 1,100 k-points): 21 s on 4 vCPUs (AMD EPYC).", "Together these used 4.7 vCPU-minutes."]}}